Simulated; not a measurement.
{"formula": "Gd2Zr2O5Se2", "space_group": "I4/mmm", "property": "band gap", "method": {"name": "HSE06, without phonons or spin–orbit coupling", "program": "dft", "known_error": "In our tests on 150 semiconductors to which it gave 1 to 4 eV, HSE06 missed the measured gap by 0.3 eV on average, and was up to about 1 eV too narrow in ionic ones."}, "notes": ["Whether the gap is direct is judged in the zone of the magnetic cell, which is twice as large as the crystal's primitive cell and folds its bands.", "HSE06 with spin–orbit coupling isn't set up here for magnets.", "The remaining notes are on the crystal's structure and ground state.", "r²SCAN can choose the wrong magnetic order, or give one to a crystal that really has none."], "values": {"band_gap_eV": 2.72, "gap_type": "direct", "least_direct_gap_eV": 2.72, "band_gap_with_spin_orbit_eV": null}, "structure": {"cell": {"a": 3.983, "c": 24.544}, "sites": [["Gd", "4e", 0, 0, 0.3335], ["Zr", "4e", 0, 0, 0.0797], ["O", "2a", 0, 0, 0], ["O", "8g", 0, 0.5, 0.1034], ["Se", "4e", 0, 0, 0.2064]], "relaxed_in": "r²SCAN", "starting_structure": "a calculated one from the Alexandria database"}, "ground_state": {"method": "r²SCAN", "program": "dft", "energy_above_hull_meV_per_atom": 25, "band_gap_eV": 2.11, "magnetic_order": "antiferromagnetic"}, "run_times": {"this_property": ["HSE06 single point with band energies (22 atoms, 36 k-points, bands at 4 k-points, spin-polarised): 3.5 min on 16 vCPUs (Intel Xeon)."]}}